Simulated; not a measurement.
{"material": "amorphous LaAlO₃", "defect": "interstitial Cu", "method": "These results are calculated by density functional theory, in the hybrid HSE06 unless a key names another functional. The film is modelled by 6 periodic cells, with no surface, which were chosen from 8 for a low energy and a wide gap. First the learned potential PET-MAD-S 1.6 quenched them from the melt at about 60 K/ps, with springs to keep hot anions from pairing. r²SCAN then aged each by keeping whichever of over 100 local disturbances lowered it, and r²SCAN+rVV10 relaxed it to zero stress. Plain r²SCAN then relaxed its atoms once more. Each site is a random hollow of a cell. The film only relaxes about the defect, and isn't melted or annealed with it, so an impurity that was there during growth may be bonded otherwise. The search can move the defect by a bond or more, and to another place at each charge. Our plane-wave PAW DFT code relaxed each charge at fixed volume and spin, first in r²SCAN (500 eV) from distorted starts and from the neighbouring charges' structures, and then in HSE06 (450 eV) from the best of those, at the k-point (¼, ¼, ¼), with Γ too for the band edges. Spin–orbit coupling and zero-point motion are left out. Charged cells have Kumagai and Oba's correction, and vertical levels that of Gake et al., both in our own code, with the film's dielectric constants from perturbation theory in r²SCAN, at Γ in one to three of its cells.", "known_error": "In our tests, mostly on vacancies, H and main-group guests in oxides and nitrides, a site's thermodynamic level in HSE06 moved by 0.05 eV in VASP at the same structures (root mean square), by 0.2 in a cell four times as large, and by 0.2 with 60% more starts, which moved a mean of six sites by 0.1. Most hardly moved, and a few by 1 eV or more. Those starts moved HSE06's vertical levels by 0.4 eV, and formation energies in both HSE06 and r²SCAN by 0.2, apart from two sites in Si₃N₄. Where we compared them, HSE06's gaps of such cells lay from about 1.5 eV under measured ones (SiO₂ and AlN) to about 1 over (Nb₂O₅), so whether a level near an edge is in a real film's gap isn't settled.", "check_against_measurements": "In HSE06, eleven vertical levels in amorphous oxides were 0.9 eV from measured absorption, photoemission and detrapping energies (root mean square), which misses our bar of 0.6, though an absorption also has the attraction that these leave out. The error in a change was 1.2 eV, against 2.1 for predicting none. HSE06's thermodynamic levels in two silicate glasses failed against redox potentials in melts: under 80% of pairs were in order, and changes were worse than predicting none. A melt compensates each charge and these cells don't, and the errors follow the defect's charge, by about 1 eV for each unit.", "definitions": "A level is the Fermi level at which two relaxed charges are equal in energy, whatever barrier lies between them. A vertical level keeps the atoms of its first charge, and has no attraction between electron and hole. Each method's edges are its own highest filled and lowest empty levels of the same cell with nothing added. They can be tail states, and they and the film's own traps can lie on the miscoordinated atoms that a fast quench leaves. U is the level at which a charge gains an electron less that at which it loses one. It is given only at sites where every carrier is on or beside the defect, and the spin on the Cu changes in both steps with no bond between anions made or broken, so its mean needn't be the difference of the mean levels. A carrier counts as spread if under about half of it lies in a sphere of 15 atoms' volume. So small a cell can't hold a shallow, hydrogen-like state. A state with no unpaired electron is spin-restricted. Each method has its own state of each charge, which is the lowest that it found, except that one with a spread carrier has to be 0.7 eV lower to count, and one with a carrier trapped elsewhere 0.5 eV. Charges that weren't tried can be lower, as the film itself can trap further carriers. A bond is any contact within 0.45 Å of the covalent radii's sum that no third atom bridges at over 80°. Formation energies have the Fermi level at the method's own valence edge, and exchange atoms with fcc Cu. They leave out what the glass itself gained, where undoing the defect shows a gain. If the Cu held all the change, its formal valence would be the charge. An atom's spin or share is that in its Voronoi cell.", "charges_tried": ["+3", "+2", "+1", "0", "−1"], "site": "5 of 6", "place_angstrom": [11.59, 3.71, 6.71], "the_host_cells_atoms_by_number_of_bonds_in_r2scan": {"Al": {"4": 17, "5": 4}, "La": {"5": 2, "6": 3, "7": 13, "8": 3}, "O": {"3": 23, "4": 38, "5": 2}}, "structure_before_relaxing_made_from_the_r2scan_host": {"lattice_angstrom": [[12.096, -0.073, 0.108], [-0.079, 11.02, -0.047], [0.104, -0.046, 11.244]], "positions_angstrom": {"Al1": [0.77, 8.32, 5.55], "Al2": [2.89, 8.77, 4.11], "Al3": [4.6, 5.72, 1.09], "Al4": [5.71, 1.34, 2.55], "Al5": [9.34, 0.6, 2.74], "Al6": [5.94, 9.63, 8.11], "Al7": [11.64, 0.06, 6.78], "Al8": [9.26, 5.46, 4.61], "Al9": [7.1, 4.08, 8.03], "Al10": [11.42, 5.72, 6.35], "Al11": [1.93, 6.3, 7.54], "Al12": [6.08, 7.78, 10.46], "Al13": [5.08, 6.49, 6.6], "Al14": [11.59, 6.5, 3.32], "Al15": [3.02, 8.82, 7.15], "Al16": [7.51, 5.33, 10.33], "Al17": [8.92, 10.6, 7.87], "Al18": [7.37, 9.77, 1.69], "Al19": [12.08, 1.27, 9.54], "Al20": [9.85, -0.16, 10.96], "Al21": [2.77, 9.16, 10.23], "La22": [2.31, 1.0, 4.18], "La23": [10.64, 4.57, 9.66], "La24": [2.7, 2.01, 0.45], "La25": [9.86, 9.1, 4.39], "La26": [9.48, 7.28, 0.85], "La27": [8.74, 2.22, 5.39], "La28": [1.43, 6.04, 11.43], "La29": [11.6, 3.18, 2.11], "La30": [7.63, 3.83, 2.19], "La31": [2.76, 5.39, 3.71], "La32": [8.23, 7.25, 7.61], "La33": [3.66, 0.78, 8.26], "La34": [4.22, 4.38, 9.4], "La35": [6.47, 6.92, 3.92], "La36": [6.75, 1.45, 10.27], "La37": [4.19, 9.48, 1.5], "La38": [0.3, 10.07, 1.31], "La39": [5.9, 10.49, 5.09], "La40": [1.32, 3.11, 7.17], "La41": [5.02, 3.24, 5.57], "La42": [11.62, 8.39, 9.1], "O43": [11.49, 2.68, 8.63], "O44": [7.3, 10.29, 7.16], "O45": [4.6, 9.65, 7.0], "O46": [2.32, 9.49, 5.63], "O47": [11.35, 8.01, 2.48], "O48": [9.45, 2.34, 2.91], "O49": [8.75, 7.04, 5.16], "O50": [3.62, 3.14, 7.52], "O51": [7.16, 2.69, 7.01], "O52": [4.24, 8.27, 10.6], "O53": [6.11, 10.66, 2.53], "O54": [11.71, 9.58, 5.78], "O55": [2.76, 3.28, 4.66], "O56": [4.47, 2.16, 10.04], "O57": [4.62, 8.75, 3.91], "O58": [11.27, 0.91, 11.1], "O59": [-0.23, -0.1, 8.42], "O60": [3.54, 6.91, 1.84], "O61": [8.41, 5.06, 8.61], "O62": [12.29, 3.92, 11.41], "O63": [4.32, 0.97, 5.65], "O64": [11.53, 6.98, 5.07], "O65": [2.51, 9.65, 8.6], "O66": [7.77, 4.57, 4.43], "O67": [1.98, 5.44, 9.04], "O68": [6.65, 3.78, 9.73], "O69": [1.1, 1.65, 2.17], "O70": [12.77, 1.2, 6.09], "O71": [11.29, 6.51, 10.73], "O72": [5.56, -0.17, 9.3], "O73": [1.31, 8.35, 10.8], "O74": [10.83, -0.25, 2.89], "O75": [5.66, 6.04, -0.34], "O76": [2.19, 9.79, 2.88], "O77": [5.73, 5.24, 2.34], "O78": [1.04, 5.3, 6.37], "O79": [2.63, 10.62, 0.06], "O80": [8.4, 11.07, 4.15], "O81": [8.85, 0.26, 9.56], "O82": [6.43, 9.0, 0.47], "O83": [10.46, 9.27, 11.1], "O84": [8.1, 8.48, 2.64], "O85": [10.34, 4.51, 5.63], "O86": [10.87, 6.28, 7.9], "O87": [10.03, 5.63, 3.01], "O88": [1.72, 1.71, 9.43], "O89": [9.61, 9.0, 7.96], "O90": [6.29, 7.61, 6.07], "O91": [1.84, 7.41, 4.37], "O92": [8.64, 4.79, 0.24], "O93": [3.54, 7.05, 7.26], "O94": [5.81, 5.16, 7.52], "O95": [4.0, 1.18, 2.36], "O96": [3.38, 4.54, 0.5], "O97": [6.25, 8.08, 8.74], "O98": [9.91, 0.51, 6.69], "O99": [7.94, 7.06, 10.34], "O100": [1.18, 7.84, 7.22], "O101": [4.66, 5.67, 5.09], "O102": [8.62, 0.02, 1.17], "O103": [6.44, 2.14, 1.2], "O104": [12.73, 5.33, 2.68], "O105": [6.43, 2.05, 4.0], "Cu106": [11.59, 3.71, 6.71]}}, "gap_in_hse06_ev": 5.19, "gap_in_r2scan_ev": 4.09, "levels": [{"charges": "+3/+2", "above_valence_edge_in_hse06_ev": 0.44, "below_conduction_edge_in_hse06_ev": 4.75, "above_valence_edge_in_r2scan_ev": 0.13}, {"charges": "+2/+1", "above_valence_edge_in_hse06_ev": 2.14, "below_conduction_edge_in_hse06_ev": 3.05, "above_valence_edge_in_r2scan_ev": 1.06}, {"charges": "+1/0", "above_valence_edge_in_hse06_ev": 4.06, "below_conduction_edge_in_hse06_ev": 1.14, "above_valence_edge_in_r2scan_ev": 3.43}, {"charges": "0/−1", "above_valence_edge_in_hse06_ev": 3.8, "below_conduction_edge_in_hse06_ev": 1.4, "above_valence_edge_in_r2scan_ev": 2.93}, {"charges": "+1/−1", "above_valence_edge_in_hse06_ev": 3.93, "below_conduction_edge_in_hse06_ev": 1.27, "above_valence_edge_in_r2scan_ev": 3.18}], "vertical_levels": [{"from_charge": "+3", "to_charge": "+2", "above_valence_edge_in_hse06_ev": 1.8, "below_conduction_edge_in_hse06_ev": 3.4}, {"from_charge": "+2", "to_charge": "+1", "above_valence_edge_in_hse06_ev": 3.6, "below_conduction_edge_in_hse06_ev": 1.59}, {"from_charge": "+1", "to_charge": "+2", "above_valence_edge_in_hse06_ev": -0.02, "below_conduction_edge_in_hse06_ev": 5.22, "notes_on_hse06": ["Here it lies within the valence band."]}, {"from_charge": "0", "to_charge": "+1", "above_valence_edge_in_hse06_ev": 2.41, "below_conduction_edge_in_hse06_ev": 2.78}, {"from_charge": "0", "to_charge": "−1", "above_valence_edge_in_hse06_ev": 5.06, "below_conduction_edge_in_hse06_ev": 0.13}, {"from_charge": "−1", "to_charge": "0", "above_valence_edge_in_hse06_ev": 2.04, "below_conduction_edge_in_hse06_ev": 3.16}], "u_by_charge_in_hse06_ev": {"+2": 1.7, "+1": 1.92, "0": -0.26}, "states_in_hse06": [{"charge": "+3", "unpaired_electrons": 0, "carriers": "on or beside the defect", "lowest_of_the_charges_tried_at_fermi_levels": "below 0.44 eV", "formation_energy_in_r2scan_ev": -2.16, "correction_included_in_hse06_ev": 1.27, "bonds_of_the_added_Cu": "O at 1.75, O at 1.85, O at 1.92, O at 1.94 Å", "other_minima": [{"uncorrected_energy_over_this_in_hse06_ev": 0.01, "unpaired_electrons": 2, "carriers": "some trapped elsewhere in the film"}, {"uncorrected_energy_over_this_in_hse06_ev": 0.43, "unpaired_electrons": 2, "carriers": "some trapped elsewhere in the film"}], "unpaired_electrons_tried_in_either_method": [0, 2], "starts": {"HSE06": 4, "r²SCAN": 27}, "largest_force_ev_per_angstrom": 0.018, "relaxed_positions_of_atoms_that_moved_over_0.15_angstrom": {"Al8": [9.42, 5.5, 4.48], "Al9": [7.38, 4.04, 8.34], "Al12": [5.77, 8.05, 10.45], "Al13": [5.15, 6.27, 6.63], "Al14": [12.01, 6.64, 3.47], "Al16": [7.28, 5.41, 10.46], "Al19": [12.05, 1.09, 9.63], "Al20": [9.79, -0.3, 10.94], "Al21": [2.62, 9.27, 10.21], "La23": [10.56, 4.63, 9.82], "La26": [9.73, 7.29, 1.16], "La27": [8.66, 2.31, 5.06], "La29": [11.67, 3.34, 2.23], "La30": [7.52, 3.85, 2.06], "La31": [2.96, 5.41, 3.58], "La32": [8.32, 7.25, 7.34], "La39": [5.81, 10.34, 5.1], "La40": [1.21, 3.09, 7.39], "O43": [11.17, 2.42, 8.72], "O44": [7.37, 10.15, 7.02], "O45": [4.66, 9.48, 7.05], "O46": [2.36, 9.31, 5.67], "O47": [11.48, 8.09, 2.6], "O48": [9.45, 2.39, 2.71], "O49": [8.75, 7.04, 4.99], "O50": [3.49, 3.05, 7.47], "O51": [7.78, 2.64, 7.27], "O52": [4.1, 8.44, 10.54], "O55": [3.01, 3.27, 4.39], "O57": [4.54, 8.61, 3.87], "O58": [11.26, 0.67, 11.13], "O60": [3.45, 6.97, 1.68], "O61": [8.75, 3.07, 9.39], "O64": [11.5, 7.01, 5.22], "O66": [7.93, 4.6, 4.19], "O68": [6.51, 3.89, 9.94], "O72": [5.68, -0.14, 9.18], "O75": [5.71, 6.35, -0.35], "O81": [8.84, 0.11, 9.49], "O83": [10.28, 9.1, 11.04], "O86": [10.82, 6.14, 7.95], "O87": [10.4, 5.68, 3.04], "O89": [9.72, 8.96, 7.72], "O90": [6.31, 7.45, 6.13], "O91": [1.62, 7.41, 4.2], "O92": [8.42, 5.35, 0.41], "O93": [3.6, 6.87, 7.3], "O94": [5.93, 4.86, 7.47], "O96": [3.45, 4.6, 0.37], "O97": [6.6, 8.16, 8.93], "O98": [9.93, 0.73, 6.88], "O99": [8.16, 5.56, 8.93], "O104": [12.95, 5.37, 2.64], "Cu106": [9.45, 2.12, 8.1]}}, {"charge": "+2", "unpaired_electrons": 1, "carriers": "on or beside the defect", "lowest_of_the_charges_tried_at_fermi_levels": "above 0.44 eV and below 2.14 eV", "formation_energy_in_r2scan_ev": -2.03, "correction_included_in_hse06_ev": 0.67, "bonds_of_the_added_Cu": "O at 1.80, O at 1.90, O at 1.94, O at 2.27 Å", "atoms_with_most_spin": [{"atom": "Cu106", "spin": 0.7}, {"atom": "O43", "spin": 0.1, "from_the_added_atom_angstrom": 1.9, "bonds": "Al at 1.82, Cu at 1.90, La at 2.42, La at 2.49 Å"}], "other_minima": [{"uncorrected_energy_over_this_in_hse06_ev": 0.5, "unpaired_electrons": 1}, {"uncorrected_energy_over_this_in_hse06_ev": 0.83, "unpaired_electrons": 1}], "unpaired_electrons_tried_in_either_method": [1], "starts": {"HSE06": 3, "r²SCAN": 25}, "largest_force_ev_per_angstrom": 0.039, "relaxed_positions_of_atoms_that_moved_over_0.15_angstrom": {"Al3": [4.55, 5.85, 1.01], "Al8": [9.39, 5.53, 4.47], "Al9": [7.3, 4.01, 8.28], "Al12": [5.76, 8.06, 10.45], "Al14": [11.99, 6.64, 3.47], "Al16": [7.24, 5.39, 10.44], "Al17": [8.93, 10.41, 7.81], "Al19": [12.14, 1.12, 9.63], "Al21": [2.59, 9.27, 10.23], "La23": [10.46, 4.57, 9.79], "La26": [9.71, 7.28, 1.16], "La27": [8.61, 2.36, 5.18], "La29": [11.65, 3.32, 2.25], "La30": [7.5, 3.85, 2.09], "La31": [2.95, 5.37, 3.59], "La32": [8.26, 7.21, 7.34], "La40": [1.26, 3.09, 7.34], "O43": [11.37, 2.51, 8.74], "O44": [7.38, 10.12, 7.02], "O45": [4.65, 9.52, 7.07], "O46": [2.34, 9.31, 5.67], "O47": [11.46, 8.1, 2.6], "O48": [9.42, 2.42, 2.75], "O49": [8.73, 7.08, 4.99], "O51": [7.26, 2.84, 6.95], "O52": [4.09, 8.46, 10.54], "O55": [2.96, 3.29, 4.45], "O58": [11.29, 0.7, 11.12], "O60": [3.45, 7.02, 1.69], "O61": [8.63, 3.01, 9.24], "O62": [12.11, 3.97, 11.48], "O64": [11.48, 6.99, 5.22], "O66": [7.88, 4.67, 4.2], "O68": [6.44, 3.91, 9.92], "O72": [5.72, -0.13, 9.19], "O75": [5.68, 6.36, -0.34], "O77": [5.59, 5.31, 2.3], "O81": [8.89, 0.11, 9.47], "O83": [10.3, 9.12, 11.08], "O86": [10.78, 6.1, 7.95], "O87": [10.37, 5.69, 3.03], "O89": [9.7, 8.88, 7.79], "O91": [1.6, 7.41, 4.21], "O92": [8.37, 5.35, 0.41], "O97": [6.58, 8.16, 8.93], "O98": [9.96, 0.59, 6.86], "O99": [8.13, 5.53, 8.92], "O104": [12.93, 5.37, 2.65], "Cu106": [9.64, 1.89, 8.26]}}, {"charge": "+1", "unpaired_electrons": 0, "carriers": "on or beside the defect", "lowest_of_the_charges_tried_at_fermi_levels": "above 2.14 eV and below 3.93 eV", "formation_energy_in_r2scan_ev": -0.97, "correction_included_in_hse06_ev": 0.26, "bonds_of_the_added_Cu": "O at 1.89, O at 1.96, O at 2.28 Å", "other_minima": [{"uncorrected_energy_over_this_in_hse06_ev": 0.13, "unpaired_electrons": 0}], "unpaired_electrons_tried_in_either_method": [0, 2], "starts": {"HSE06": 3, "r²SCAN": 21}, "largest_force_ev_per_angstrom": 0.008, "relaxed_positions_of_atoms_that_moved_over_0.15_angstrom": {"Al9": [7.19, 4.12, 8.15], "Al16": [7.46, 5.46, 10.41], "La27": [8.66, 2.23, 5.19], "O43": [11.27, 2.59, 8.71], "O51": [7.72, 2.68, 7.35], "O61": [8.31, 5.31, 8.74], "O72": [5.61, -0.1, 9.17], "O82": [6.33, 9.2, 0.46], "O94": [5.81, 4.97, 7.44], "O99": [7.86, 7.18, 10.65], "Cu106": [9.51, 2.33, 8.06]}}, {"charge": "0", "unpaired_electrons": 1, "carriers": "on or beside the defect", "formation_energy_in_r2scan_ev": 2.46, "bonds_of_the_added_Cu": "O at 2.00, O at 2.25, O at 2.32 Å", "atoms_with_most_spin": [{"atom": "Cu106", "spin": 0.44}], "other_minima": [{"uncorrected_energy_over_this_in_hse06_ev": 0.28, "unpaired_electrons": 1}], "unpaired_electrons_tried_in_either_method": [1], "starts": {"HSE06": 3, "r²SCAN": 19}, "largest_force_ev_per_angstrom": 0.045, "relaxed_positions_of_atoms_that_moved_over_0.15_angstrom": {"O51": [7.04, 2.77, 6.89], "O61": [8.33, 5.2, 8.64], "Cu106": [9.55, 2.04, 8.52]}}, {"charge": "−1", "unpaired_electrons": 0, "carriers": "on or beside the defect", "lowest_of_the_charges_tried_at_fermi_levels": "above 3.93 eV", "formation_energy_in_r2scan_ev": 5.39, "correction_included_in_hse06_ev": -0.07, "bonds_of_the_added_Cu": "O at 2.41, La at 2.93, La at 3.04, La at 3.12, La at 3.33 Å", "unpaired_electrons_tried_in_either_method": [0], "starts": {"HSE06": 2, "r²SCAN": 21}, "largest_force_ev_per_angstrom": 0.047, "relaxed_positions_of_atoms_that_moved_over_0.15_angstrom": {"Al7": [11.79, 0.02, 6.92], "La27": [8.9, 2.19, 5.4], "La29": [11.59, 2.99, 1.96], "La40": [1.24, 3.14, 7.41], "O51": [7.31, 2.76, 6.97], "O55": [3.13, 3.24, 4.27], "O59": [-0.28, -0.16, 8.57], "O66": [7.72, 4.73, 4.34], "O69": [1.14, 1.52, 2.02], "O70": [13.23, 0.98, 6.56], "O77": [5.8, 5.34, 2.23], "O85": [10.18, 4.65, 5.76], "O99": [7.91, 7.09, 10.49], "Cu106": [11.82, 3.12, 4.88]}}]}